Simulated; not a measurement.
{"formula": "Y2Al", "space_group": "I4/mmm", "property": "orbital make-up of the electronic states", "method": {"name": "r²SCAN, with Löwdin's projections of the states", "program": "our DFT code", "known_error": "In our tests on 61 crystals, our DFT code and VASP agreed within 0.05 eV on a centre and 1 point on a share nine times in ten, but another choice of orbitals often changes a share by 10 to 60% of itself, and typically moves a centre by 0.1 eV, or by 0.3 for an early metal's d and 0.7 for a metal's p."}, "notes": ["Our DFT code projects the states on free atoms' orbitals, made orthogonal by Löwdin's method, and our own script averages over energy, so counts and shares are approximate.", "A shell's centre is the mean energy of the middle 80% of its filled states, over all its element's atoms, and its marks are the means around their 10% and 90% points. Its count includes its share of the bonds, so a formally empty shell has one too.", "Energies are from the Fermi level, and states are counted down to −17 eV. A shell may have gaps between its marks, so its centre is a mean and needn't be a level. Weight in a distant band can pull a mark far out, and the centre too.", "Densities of states are of both spins, and are converged to about 5%, except beside narrow peaks and in dips. Those at the Fermi level are averaged over about 0.1 eV, so beside a steep edge they take in its tail.", "The rest of the states lies in shells that aren't named, such as most elements' outer s, or in no orbital, as between the atoms. Most metals' empty p shells aren't projected on, so their neighbours' counts and shares take in part of that weight.", "The d shell of Y is wide enough to take in part of the neighbours' states, so its weight in the filled states and at the Fermi level can be too high."], "caution": "The crystal's structure or ground state is in some doubt; see the notes after the results.", "structure": {"cell": {"a": 3.455, "c": 13.599}, "sites": [["Y", "4e", 0, 0, 0.3541], ["Al", "2a", 0, 0, 0]], "relaxed_in": "r²SCAN", "starting_structure": "a calculated one from the Alexandria database"}, "values": {"filled_shells": {"Y 4d": {"electrons_per_atom": 2.1, "centre_eV": -1.24, "lower_mark_eV": -3.7, "upper_mark_eV": -0.2}, "Al 3p": {"electrons_per_atom": 2.3, "centre_eV": -1.87, "lower_mark_eV": -4.4, "upper_mark_eV": -0.5}}, "states_at_the_fermi_level_per_eV_per_atom": 0.72, "mean_states_per_eV_per_atom_in_ranges_from_the_fermi_level": {"−1.5 to 0 eV": 0.88, "−0.3 to 0 eV": 1.08, "0 to 0.3 eV": 0.62, "0 to 1.5 eV": 0.89}, "shares_at_the_fermi_level_percent": {"Y 4d": 79, "Al 3p": 12, "the rest": 9}, "states_at_the_fermi_level_per_eV_per_atom_of_its_element": {"Y 4d": 0.86, "Al 3p": 0.26}}, "ground_state": {"method": "r²SCAN", "program": "our DFT code", "energy_above_hull_meV_per_atom": 55, "magnetic_order": "none"}, "notes_on_the_results": {"notes": ["Within 1.5 eV of the Fermi level the density of states, per eV and atom and averaged over about 0.1 eV, is highest (1.59) at +0.75 eV. It stays above half of that from +0.33 to +0.97 eV. Within 1.5 eV of the Fermi level it is lowest (0.53) at +1.10 eV.", "The remaining notes are on the crystal's structure and ground state.", "Started from a learned potential's guess instead, DFT relaxes the crystal into another form, with space group I4/mmm and 27.08 Å³ per atom, which is 12 meV per atom lower.", "The crystal lies 55 meV per atom above another structure of this formula, one from the Materials Project in space group Pnma."]}, "run_times": {"this_property": ["Our DFT code, r²SCAN single point with density of states (3 atoms, 11×11×11 k-mesh, 20×20×20 k-mesh for the density of states): 31 s on 4 vCPUs (Intel Xeon)."]}}